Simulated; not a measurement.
{"series": "ZrO2 with 2 Ce on cation sites, in a cell of 32 formula units, stress-free", "what_changes": "the dopants' arrangement", "about": "These values are gathered from the members' own records, and the series may have further members that aren't given here. A pair of members is compared in the methods that have both. The methods disagree on it if two put it in opposite orders, each by more than any stated margin, and it's otherwise too close to tell if one is within that margin. Signs are counted likewise. A percentage is null where the mean size is within the margin. Agreement between methods doesn't show that they're right.", "quantities": [{"quantity": "the monoclinic (P2₁/c) phase's energy over the polar phase's, in meV per formula unit", "methods_and_checks": ["DFT, from structures that the learned potential PET-MAD proposed. Each semilocal functional has its own relaxations, and any other method is a single point on those of r²SCAN+rVV10. The nearest checks against measurements follow, for r²SCAN+rVV10. The tetragonal phase's energy over the monoclinic's at 0 K, against the heats of that change in hot HfO2 and ZrO2: 28% too high on 2 values (mark 30%); the change is 98% off. This missed our marks. Whether the dopants with which one lab found a high remanent polarisation (Y, La, Sr, Ba, Nd, Sm and Er) favour polar over monoclinic HfO2, at 6.25%, more than those with a low one (Al, Ga, In, Mg, Co and Ni): 42 of 42 pairs go the right way. This met our marks. The order within either group wasn't tested. Which way HfO2's phases move with more Y, Sr, Ba, Mg or Ce, against experiment: 5 of 6 go the right way. This met our marks. The wrong one is Mg's."], "members": [{"member": "in quasi-random arrangement 1", "r²SCAN+rVV10": -20.3, "r²SCAN": -36.8, "PBEsol": -39.4, "LDA": -25.1, "HSE06": -49.5}, {"member": "in quasi-random arrangement 2", "r²SCAN+rVV10": -21.1, "r²SCAN": -37.5, "PBEsol": -40.0, "LDA": -25.8, "HSE06": -49.9}, {"member": "in quasi-random arrangement 3", "r²SCAN+rVV10": -20.5, "r²SCAN": -37.0, "PBEsol": -39.7, "LDA": -25.4, "HSE06": -49.4}, {"member": "filling adjacent cation planes in turn, normal to the polar phase's b axis", "r²SCAN+rVV10": -21.4, "r²SCAN": -37.3, "PBEsol": -40.0, "LDA": -26.1, "HSE06": -49.1}, {"member": "filling adjacent cation planes in turn, normal to the polar phase's c axis", "r²SCAN+rVV10": -19.1, "r²SCAN": -35.4, "PBEsol": -37.8, "LDA": -23.4, "HSE06": -47.8}], "agreement": {"margin": 2.0, "all methods": {"on_each_member's_sign": {"agree": 5, "disagree": 0}, "on_each_pair's_order": {"agree": 0, "disagree": 0, "too_close_to_tell": 10}}, "r²SCAN against r²SCAN+rVV10": {"on_each_member's_sign": {"agree": 5, "disagree": 0}, "on_each_pair's_order": {"agree": 0, "disagree": 0, "too_close_to_tell": 10}, "mean_difference": -16.3, "mean_absolute_difference_as_percent_of_the_mean_size": 79.7, "mean_absolute_difference_in_changes_between_members_as_percent_of_their_mean_size": null}, "PBEsol against r²SCAN+rVV10": {"on_each_member's_sign": {"agree": 5, "disagree": 0}, "on_each_pair's_order": {"agree": 1, "disagree": 0, "too_close_to_tell": 9}, "mean_difference": -18.9, "mean_absolute_difference_as_percent_of_the_mean_size": 92.3, "mean_absolute_difference_in_changes_between_members_as_percent_of_their_mean_size": null}, "LDA against r²SCAN+rVV10": {"on_each_member's_sign": {"agree": 5, "disagree": 0}, "on_each_pair's_order": {"agree": 1, "disagree": 0, "too_close_to_tell": 9}, "mean_difference": -4.68, "mean_absolute_difference_as_percent_of_the_mean_size": 22.9, "mean_absolute_difference_in_changes_between_members_as_percent_of_their_mean_size": null}, "HSE06 against r²SCAN+rVV10": {"on_each_member's_sign": {"agree": 5, "disagree": 0}, "on_each_pair's_order": {"agree": 0, "disagree": 0, "too_close_to_tell": 10}, "mean_difference": -28.7, "mean_absolute_difference_as_percent_of_the_mean_size": 139.9, "mean_absolute_difference_in_changes_between_members_as_percent_of_their_mean_size": null}}}, {"quantity": "the tetragonal (P4₂/nmc) phase's energy over the polar phase's, in meV per formula unit", "methods_and_checks": ["DFT, from structures that the learned potential PET-MAD proposed. Each semilocal functional has its own relaxations, and any other method is a single point on those of r²SCAN+rVV10. The nearest checks against measurements follow, for r²SCAN+rVV10. The tetragonal phase's energy over the monoclinic's at 0 K, against the heats of that change in hot HfO2 and ZrO2: 28% too high on 2 values (mark 30%); the change is 98% off. This missed our marks. Whether the dopants with which one lab found a high remanent polarisation (Y, La, Sr, Ba, Nd, Sm and Er) favour polar over monoclinic HfO2, at 6.25%, more than those with a low one (Al, Ga, In, Mg, Co and Ni): 42 of 42 pairs go the right way. This met our marks. The order within either group wasn't tested. Which way HfO2's phases move with more Y, Sr, Ba, Mg or Ce, against experiment: 5 of 6 go the right way. This met our marks. The wrong one is Mg's."], "members": [{"member": "in quasi-random arrangement 1", "r²SCAN+rVV10": 16.4, "r²SCAN": 21.1, "PBEsol": 14.2, "LDA": -3.9, "HSE06": 22.5}, {"member": "in quasi-random arrangement 2", "r²SCAN+rVV10": 19.0, "r²SCAN": 23.6, "PBEsol": 16.8, "LDA": -1.0, "HSE06": 24.8}, {"member": "in quasi-random arrangement 3", "r²SCAN+rVV10": 16.0, "r²SCAN": 20.6, "PBEsol": 13.9, "LDA": -4.2, "HSE06": 22.1}, {"member": "filling adjacent cation planes in turn, normal to the polar phase's b axis", "r²SCAN+rVV10": 17.8, "r²SCAN": 22.3, "PBEsol": 15.5, "LDA": -2.2, "HSE06": 23.4}, {"member": "filling adjacent cation planes in turn, normal to the polar phase's c axis", "r²SCAN+rVV10": 13.8, "r²SCAN": 18.5, "PBEsol": 12.0, "LDA": -5.7, "HSE06": 20.1}], "agreement": {"margin": 2.0, "all methods": {"on_each_member's_sign": {"agree": 0, "disagree": 4, "too_close_to_tell": 1}, "on_each_pair's_order": {"agree": 4, "disagree": 0, "too_close_to_tell": 6}}, "r²SCAN against r²SCAN+rVV10": {"on_each_member's_sign": {"agree": 5, "disagree": 0}, "on_each_pair's_order": {"agree": 6, "disagree": 0, "too_close_to_tell": 4}, "mean_difference": 4.62, "mean_absolute_difference_as_percent_of_the_mean_size": 27.8, "mean_absolute_difference_in_changes_between_members_as_percent_of_their_mean_size": 4.1}, "PBEsol against r²SCAN+rVV10": {"on_each_member's_sign": {"agree": 5, "disagree": 0}, "on_each_pair's_order": {"agree": 5, "disagree": 0, "too_close_to_tell": 5}, "mean_difference": -2.12, "mean_absolute_difference_as_percent_of_the_mean_size": 12.8, "mean_absolute_difference_in_changes_between_members_as_percent_of_their_mean_size": 9.0}, "LDA against r²SCAN+rVV10": {"on_each_member's_sign": {"agree": 0, "disagree": 4, "too_close_to_tell": 1}, "on_each_pair's_order": {"agree": 4, "disagree": 0, "too_close_to_tell": 6}, "mean_difference": -20.0, "mean_absolute_difference_as_percent_of_the_mean_size": 120.5, "mean_absolute_difference_in_changes_between_members_as_percent_of_their_mean_size": 14.8}, "HSE06 against r²SCAN+rVV10": {"on_each_member's_sign": {"agree": 5, "disagree": 0}, "on_each_pair's_order": {"agree": 5, "disagree": 0, "too_close_to_tell": 5}, "mean_difference": 5.98, "mean_absolute_difference_as_percent_of_the_mean_size": 36.0, "mean_absolute_difference_in_changes_between_members_as_percent_of_their_mean_size": 13.9}}}, {"quantity": "the polar phase's gap, in eV", "methods_and_checks": ["DFT, from structures that the learned potential PET-MAD proposed. Each semilocal functional has its own relaxations, and any other method is a single point on those of r²SCAN+rVV10. The gap counts a defect's level. The nearest checks against measurements follow. The HSE06 gap, against a film of Hf0.5Zr0.5O2: 6% too high on 1 value (mark 10%). This met our marks."], "members": [{"member": "in quasi-random arrangement 1", "r²SCAN+rVV10": 2.38, "r²SCAN": 2.33, "PBEsol": 2.1, "LDA": 2.15, "HSE06": 3.99}, {"member": "in quasi-random arrangement 2", "r²SCAN+rVV10": 2.34, "r²SCAN": 2.3, "PBEsol": 2.06, "LDA": 2.12, "HSE06": 3.92}, {"member": "in quasi-random arrangement 3", "r²SCAN+rVV10": 2.38, "r²SCAN": 2.34, "PBEsol": 2.1, "LDA": 2.16, "HSE06": 3.99}, {"member": "filling adjacent cation planes in turn, normal to the polar phase's b axis", "r²SCAN+rVV10": 2.4, "r²SCAN": 2.36, "PBEsol": 2.12, "LDA": 2.18, "HSE06": 4.0}, {"member": "filling adjacent cation planes in turn, normal to the polar phase's c axis", "r²SCAN+rVV10": 2.39, "r²SCAN": 2.35, "PBEsol": 2.11, "LDA": 2.17, "HSE06": 3.99}], "agreement": {"margin": 0.03, "all methods": {"on_each_member's_sign": {"agree": 5, "disagree": 0}, "on_each_pair's_order": {"agree": 3, "disagree": 0, "too_close_to_tell": 7}}, "r²SCAN against r²SCAN+rVV10": {"on_each_member's_sign": {"agree": 5, "disagree": 0}, "on_each_pair's_order": {"agree": 3, "disagree": 0, "too_close_to_tell": 7}, "mean_difference": -0.042, "mean_absolute_difference_as_percent_of_the_mean_size": 1.8, "mean_absolute_difference_in_changes_between_members_as_percent_of_their_mean_size": null}, "PBEsol against r²SCAN+rVV10": {"on_each_member's_sign": {"agree": 5, "disagree": 0}, "on_each_pair's_order": {"agree": 4, "disagree": 0, "too_close_to_tell": 6}, "mean_difference": -0.28, "mean_absolute_difference_as_percent_of_the_mean_size": 11.8, "mean_absolute_difference_in_changes_between_members_as_percent_of_their_mean_size": null}, "LDA against r²SCAN+rVV10": {"on_each_member's_sign": {"agree": 5, "disagree": 0}, "on_each_pair's_order": {"agree": 3, "disagree": 0, "too_close_to_tell": 7}, "mean_difference": -0.222, "mean_absolute_difference_as_percent_of_the_mean_size": 9.3, "mean_absolute_difference_in_changes_between_members_as_percent_of_their_mean_size": null}, "HSE06 against r²SCAN+rVV10": {"on_each_member's_sign": {"agree": 5, "disagree": 0}, "on_each_pair's_order": {"agree": 4, "disagree": 0, "too_close_to_tell": 6}, "mean_difference": 1.6, "mean_absolute_difference_as_percent_of_the_mean_size": 67.3, "mean_absolute_difference_in_changes_between_members_as_percent_of_their_mean_size": null}}}, {"quantity": "the barrier to uniform reversal by the tetragonal structure, in meV per formula unit", "methods_and_checks": ["DFT, from structures that the learned potential PET-MAD proposed. Each semilocal functional has its own relaxations, and any other method is a single point on those of r²SCAN+rVV10. A barrier is its top over the starting state, so it leaves out the larger climb from any lower structure on the way. Barriers have no measured values. The nearest checks against measurements follow, for r²SCAN+rVV10. The steepest slope of a uniform reversal's energy against its polarisation, on the route where it's least, against the coercive fields along c of (111) HfO2 films with Ce, Y or Zr: 7.7 times as large on 5 values (mark 50%). This missed our marks. Films switch by nuclei and moving walls."], "members": [{"member": "in quasi-random arrangement 1", "r²SCAN+rVV10": 33.1, "r²SCAN": 32.5, "PBEsol": 31.5, "LDA": 27.9, "HSE06": 32.2}, {"member": "in quasi-random arrangement 2", "r²SCAN+rVV10": 33.7, "r²SCAN": 33.3, "PBEsol": 32.1, "LDA": 28.0, "HSE06": 33.1}, {"member": "in quasi-random arrangement 3", "r²SCAN+rVV10": 31.8, "r²SCAN": 31.2, "PBEsol": 30.3, "LDA": 26.6, "HSE06": 31.1}, {"member": "filling adjacent cation planes in turn, normal to the polar phase's b axis", "r²SCAN+rVV10": 34.0, "r²SCAN": 33.1, "PBEsol": 32.3, "LDA": 29.1, "HSE06": 32.6}, {"member": "filling adjacent cation planes in turn, normal to the polar phase's c axis", "r²SCAN+rVV10": 29.3, "r²SCAN": 28.8, "PBEsol": 27.9, "LDA": 23.7, "HSE06": 28.9}], "agreement": {"margin": 2.0, "all methods": {"on_each_member's_sign": {"agree": 5, "disagree": 0}, "on_each_pair's_order": {"agree": 4, "disagree": 0, "too_close_to_tell": 6}}, "r²SCAN against r²SCAN+rVV10": {"on_each_member's_sign": {"agree": 5, "disagree": 0}, "on_each_pair's_order": {"agree": 4, "disagree": 0, "too_close_to_tell": 6}, "mean_difference": -0.6, "mean_absolute_difference_as_percent_of_the_mean_size": 1.9, "mean_absolute_difference_in_changes_between_members_as_percent_of_their_mean_size": 9.7}, "PBEsol against r²SCAN+rVV10": {"on_each_member's_sign": {"agree": 5, "disagree": 0}, "on_each_pair's_order": {"agree": 4, "disagree": 0, "too_close_to_tell": 6}, "mean_difference": -1.56, "mean_absolute_difference_as_percent_of_the_mean_size": 4.8, "mean_absolute_difference_in_changes_between_members_as_percent_of_their_mean_size": 6.2}, "LDA against r²SCAN+rVV10": {"on_each_member's_sign": {"agree": 5, "disagree": 0}, "on_each_pair's_order": {"agree": 5, "disagree": 0, "too_close_to_tell": 5}, "mean_difference": -5.32, "mean_absolute_difference_as_percent_of_the_mean_size": 16.4, "mean_absolute_difference_in_changes_between_members_as_percent_of_their_mean_size": 17.7}, "HSE06 against r²SCAN+rVV10": {"on_each_member's_sign": {"agree": 5, "disagree": 0}, "on_each_pair's_order": {"agree": 4, "disagree": 0, "too_close_to_tell": 6}, "mean_difference": -0.8, "mean_absolute_difference_as_percent_of_the_mean_size": 2.5, "mean_absolute_difference_in_changes_between_members_as_percent_of_their_mean_size": 20.4}}}, {"quantity": "the barrier to uniform reversal across the cation planes, in meV per formula unit", "methods_and_checks": ["DFT, from structures that the learned potential PET-MAD proposed. Each semilocal functional has its own relaxations, and any other method is a single point on those of r²SCAN+rVV10. A barrier is its top over the starting state, so it leaves out the larger climb from any lower structure on the way. Barriers have no measured values. The nearest checks against measurements follow, for r²SCAN+rVV10. The steepest slope of a uniform reversal's energy against its polarisation, on the route where it's least, against the coercive fields along c of (111) HfO2 films with Ce, Y or Zr: 7.7 times as large on 5 values (mark 50%). This missed our marks. Films switch by nuclei and moving walls."], "members": [{"member": "in quasi-random arrangement 1", "r²SCAN+rVV10": 129.2, "r²SCAN": 142.1, "PBEsol": 134.6, "LDA": 131.5, "HSE06": 162.8}, {"member": "in quasi-random arrangement 2", "r²SCAN+rVV10": 128.3, "r²SCAN": 141.3, "PBEsol": 134.2, "LDA": 131.2, "HSE06": 162.1}, {"member": "in quasi-random arrangement 3", "r²SCAN+rVV10": 127.8, "r²SCAN": 140.7, "PBEsol": 133.7, "LDA": 130.8, "HSE06": 161.5}, {"member": "filling adjacent cation planes in turn, normal to the polar phase's b axis", "r²SCAN+rVV10": 131.2, "r²SCAN": 144.5, "PBEsol": 137.2, "LDA": 133.8, "HSE06": 165.3}, {"member": "filling adjacent cation planes in turn, normal to the polar phase's c axis", "r²SCAN+rVV10": 126.8, "r²SCAN": 140.0, "PBEsol": 132.7, "LDA": 129.3, "HSE06": 161.0}], "agreement": {"margin": 2.0, "all methods": {"on_each_member's_sign": {"agree": 5, "disagree": 0}, "on_each_pair's_order": {"agree": 3, "disagree": 0, "too_close_to_tell": 7}}, "r²SCAN against r²SCAN+rVV10": {"on_each_member's_sign": {"agree": 5, "disagree": 0}, "on_each_pair's_order": {"agree": 4, "disagree": 0, "too_close_to_tell": 6}, "mean_difference": 13.1, "mean_absolute_difference_as_percent_of_the_mean_size": 10.2, "mean_absolute_difference_in_changes_between_members_as_percent_of_their_mean_size": 10.8}, "PBEsol against r²SCAN+rVV10": {"on_each_member's_sign": {"agree": 5, "disagree": 0}, "on_each_pair's_order": {"agree": 3, "disagree": 0, "too_close_to_tell": 7}, "mean_difference": 5.82, "mean_absolute_difference_as_percent_of_the_mean_size": 4.5, "mean_absolute_difference_in_changes_between_members_as_percent_of_their_mean_size": 11.8}, "LDA against r²SCAN+rVV10": {"on_each_member's_sign": {"agree": 5, "disagree": 0}, "on_each_pair's_order": {"agree": 4, "disagree": 0, "too_close_to_tell": 6}, "mean_difference": 2.66, "mean_absolute_difference_as_percent_of_the_mean_size": 2.1, "mean_absolute_difference_in_changes_between_members_as_percent_of_their_mean_size": 17.6}, "HSE06 against r²SCAN+rVV10": {"on_each_member's_sign": {"agree": 5, "disagree": 0}, "on_each_pair's_order": {"agree": 3, "disagree": 0, "too_close_to_tell": 7}, "mean_difference": 33.9, "mean_absolute_difference_as_percent_of_the_mean_size": 26.3, "mean_absolute_difference_in_changes_between_members_as_percent_of_their_mean_size": 15.7}}}, {"quantity": "the barrier on the lowest free path found, in meV per formula unit", "methods_and_checks": ["DFT, from structures that the learned potential PET-MAD proposed. Each semilocal functional has its own relaxations, and any other method is a single point on those of r²SCAN+rVV10. A barrier is its top over the starting state, so it leaves out the larger climb from any lower structure on the way. On a free path the rows of atoms needn't reverse in step, so its barrier depends on the cell's size. The main method is r²SCAN+rVV10. The other methods have only the saddle that is highest in the main one. Barriers have no measured values. The nearest checks against measurements follow, for r²SCAN+rVV10. The steepest slope of a uniform reversal's energy against its polarisation, on the route where it's least, against the coercive fields along c of (111) HfO2 films with Ce, Y or Zr: 7.7 times as large on 5 values (mark 50%). This missed our marks. Films switch by nuclei and moving walls."], "members": [{"member": "in quasi-random arrangement 1", "r²SCAN+rVV10": 31.3, "r²SCAN": 30.8, "PBEsol": 29.8, "LDA": 25.8, "HSE06": 30.6}, {"member": "in quasi-random arrangement 2", "r²SCAN+rVV10": 33.3, "r²SCAN": 32.9, "PBEsol": 31.5, "LDA": 27.1, "HSE06": 32.8}, {"member": "in quasi-random arrangement 3", "r²SCAN+rVV10": 31.0, "r²SCAN": 30.6, "PBEsol": 29.5, "LDA": 25.4, "HSE06": 30.7}, {"member": "filling adjacent cation planes in turn, normal to the polar phase's b axis", "note": "Its rows are in step at its top.", "r²SCAN+rVV10": 31.6, "r²SCAN": 31.4, "PBEsol": 29.5, "LDA": 24.1, "HSE06": 30.9}, {"member": "filling adjacent cation planes in turn, normal to the polar phase's c axis", "note": "Its rows are in step at its top.", "r²SCAN+rVV10": 27.8, "r²SCAN": 27.7, "PBEsol": 26.2, "LDA": 20.9, "HSE06": 27.7}], "agreement": {"margin": 2.0, "all methods": {"on_each_member's_sign": {"agree": 5, "disagree": 0}, "on_each_pair's_order": {"agree": 4, "disagree": 0, "too_close_to_tell": 6}}, "r²SCAN against r²SCAN+rVV10": {"on_each_member's_sign": {"agree": 5, "disagree": 0}, "on_each_pair's_order": {"agree": 5, "disagree": 0, "too_close_to_tell": 5}, "mean_difference": -0.32, "mean_absolute_difference_as_percent_of_the_mean_size": 1.0, "mean_absolute_difference_in_changes_between_members_as_percent_of_their_mean_size": 8.6}, "PBEsol against r²SCAN+rVV10": {"on_each_member's_sign": {"agree": 5, "disagree": 0}, "on_each_pair's_order": {"agree": 4, "disagree": 0, "too_close_to_tell": 6}, "mean_difference": -1.7, "mean_absolute_difference_as_percent_of_the_mean_size": 5.5, "mean_absolute_difference_in_changes_between_members_as_percent_of_their_mean_size": 12.9}, "LDA against r²SCAN+rVV10": {"on_each_member's_sign": {"agree": 5, "disagree": 0}, "on_each_pair's_order": {"agree": 4, "disagree": 0, "too_close_to_tell": 6}, "mean_difference": -6.34, "mean_absolute_difference_as_percent_of_the_mean_size": 20.5, "mean_absolute_difference_in_changes_between_members_as_percent_of_their_mean_size": 45.7}, "HSE06 against r²SCAN+rVV10": {"on_each_member's_sign": {"agree": 5, "disagree": 0}, "on_each_pair's_order": {"agree": 5, "disagree": 0, "too_close_to_tell": 5}, "mean_difference": -0.46, "mean_absolute_difference_as_percent_of_the_mean_size": 1.5, "mean_absolute_difference_in_changes_between_members_as_percent_of_their_mean_size": 13.8}}}, {"quantity": "the polarisation that reverses by the tetragonal structure, in μC/cm²", "methods_and_checks": ["DFT, from structures that the learned potential PET-MAD proposed. Each semilocal functional has its own relaxations, and any other method is a single point on those of r²SCAN+rVV10. The nearest checks against measurements follow, for r²SCAN+rVV10. The polarisation by the tetragonal route, against spontaneous ones inferred from Y-doped HfO2 films: 12% off on 3 values (mark 20%). This met our marks. That polarisation, against √3 times the remanent one of (111) HfO2 films with Ce, Y or Zr: 2.1 times as large on 5 values (mark 20%); the changes are 46% off; 2 of 2 go the right way. This missed our marks. A remanent value counts only the part of a film that is polar and switches."], "members": [{"member": "in quasi-random arrangement 1", "r²SCAN+rVV10": 51.0, "r²SCAN": 48.9, "PBEsol": 51.5, "LDA": 53.2}, {"member": "in quasi-random arrangement 2", "r²SCAN+rVV10": 51.0, "r²SCAN": 49.0, "PBEsol": 51.5, "LDA": 53.3}, {"member": "in quasi-random arrangement 3", "r²SCAN+rVV10": 51.0, "r²SCAN": 48.9, "PBEsol": 51.5, "LDA": 53.2}, {"member": "filling adjacent cation planes in turn, normal to the polar phase's b axis", "r²SCAN+rVV10": 51.3, "r²SCAN": 49.1, "PBEsol": 51.7, "LDA": 53.5}, {"member": "filling adjacent cation planes in turn, normal to the polar phase's c axis", "r²SCAN+rVV10": 50.9, "r²SCAN": 48.6, "PBEsol": 51.3, "LDA": 53.0}], "agreement": {"margin": 0.3, "all methods": {"on_each_member's_sign": {"agree": 5, "disagree": 0}, "on_each_pair's_order": {"agree": 1, "disagree": 0, "too_close_to_tell": 9}}, "r²SCAN against r²SCAN+rVV10": {"on_each_member's_sign": {"agree": 5, "disagree": 0}, "on_each_pair's_order": {"agree": 1, "disagree": 0, "too_close_to_tell": 9}, "mean_difference": -2.14, "mean_absolute_difference_as_percent_of_the_mean_size": 4.2, "mean_absolute_difference_in_changes_between_members_as_percent_of_their_mean_size": null}, "PBEsol against r²SCAN+rVV10": {"on_each_member's_sign": {"agree": 5, "disagree": 0}, "on_each_pair's_order": {"agree": 1, "disagree": 0, "too_close_to_tell": 9}, "mean_difference": 0.46, "mean_absolute_difference_as_percent_of_the_mean_size": 0.9, "mean_absolute_difference_in_changes_between_members_as_percent_of_their_mean_size": null}, "LDA against r²SCAN+rVV10": {"on_each_member's_sign": {"agree": 5, "disagree": 0}, "on_each_pair's_order": {"agree": 1, "disagree": 0, "too_close_to_tell": 9}, "mean_difference": 2.2, "mean_absolute_difference_as_percent_of_the_mean_size": 4.3, "mean_absolute_difference_in_changes_between_members_as_percent_of_their_mean_size": null}}}, {"quantity": "the polarisation that reverses across the cation planes, in μC/cm²", "methods_and_checks": ["DFT, from structures that the learned potential PET-MAD proposed. Each semilocal functional has its own relaxations, and any other method is a single point on those of r²SCAN+rVV10. The nearest checks against measurements follow, for r²SCAN+rVV10. The polarisation by the tetragonal route, against spontaneous ones inferred from Y-doped HfO2 films: 12% off on 3 values (mark 20%). This met our marks. That polarisation, against √3 times the remanent one of (111) HfO2 films with Ce, Y or Zr: 2.1 times as large on 5 values (mark 20%); the changes are 46% off; 2 of 2 go the right way. This missed our marks. A remanent value counts only the part of a film that is polar and switches."], "members": [{"member": "in quasi-random arrangement 1", "r²SCAN+rVV10": 68.2, "r²SCAN": 69.7, "PBEsol": 68.2, "LDA": 68.3}, {"member": "in quasi-random arrangement 2", "r²SCAN+rVV10": 68.1, "r²SCAN": 69.5, "PBEsol": 68.1, "LDA": 68.2}, {"member": "in quasi-random arrangement 3", "r²SCAN+rVV10": 68.1, "r²SCAN": 69.6, "PBEsol": 68.2, "LDA": 68.3}, {"member": "filling adjacent cation planes in turn, normal to the polar phase's b axis", "r²SCAN+rVV10": 67.8, "r²SCAN": 69.3, "PBEsol": 67.9, "LDA": 67.9}, {"member": "filling adjacent cation planes in turn, normal to the polar phase's c axis", "r²SCAN+rVV10": 68.2, "r²SCAN": 69.8, "PBEsol": 68.3, "LDA": 68.4}], "agreement": {"margin": 0.3, "all methods": {"on_each_member's_sign": {"agree": 5, "disagree": 0}, "on_each_pair's_order": {"agree": 1, "disagree": 0, "too_close_to_tell": 9}}, "r²SCAN against r²SCAN+rVV10": {"on_each_member's_sign": {"agree": 5, "disagree": 0}, "on_each_pair's_order": {"agree": 2, "disagree": 0, "too_close_to_tell": 8}, "mean_difference": 1.5, "mean_absolute_difference_as_percent_of_the_mean_size": 2.2, "mean_absolute_difference_in_changes_between_members_as_percent_of_their_mean_size": null}, "PBEsol against r²SCAN+rVV10": {"on_each_member's_sign": {"agree": 5, "disagree": 0}, "on_each_pair's_order": {"agree": 1, "disagree": 0, "too_close_to_tell": 9}, "mean_difference": 0.06, "mean_absolute_difference_as_percent_of_the_mean_size": 0.1, "mean_absolute_difference_in_changes_between_members_as_percent_of_their_mean_size": null}, "LDA against r²SCAN+rVV10": {"on_each_member's_sign": {"agree": 5, "disagree": 0}, "on_each_pair's_order": {"agree": 2, "disagree": 0, "too_close_to_tell": 8}, "mean_difference": 0.14, "mean_absolute_difference_as_percent_of_the_mean_size": 0.2, "mean_absolute_difference_in_changes_between_members_as_percent_of_their_mean_size": null}}}]}